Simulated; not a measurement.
{"formula": "SrBOF3", "space_group": "P2_1/c", "property": "electric field gradients and quadrupole couplings", "method": {"name": "r²SCAN", "program": "dft", "known_error": "In our tests on 74 crystals, 83 quadrupole couplings of various elements lay typically 10% from the measured ones, and within 25% four times in five, though small ones can be far off."}, "notes": ["The gradients are for atoms at rest. Vzz is the tensor's principal value of largest size. A coupling is the size of eQVzz/h, for the isotope's tabulated quadrupole moment Q (Stone, IAEA, INDC(NDS)-0833, 2021). A site's number counts its element's sites in the structure's order.", "The remaining notes are on the crystal's structure and ground state.", "The gap of a halide in r²SCAN is typically 25 to 35% too narrow, by our tests."], "values": {"sites": {"Sr": {"Vzz_1e21_V_per_m2": 5.73, "asymmetry": 0.45, "isotope": "87Sr", "quadrupole_coupling_size_MHz": 42.3, "highest_NQR_line_MHz": 6.93}, "B": {"Vzz_1e21_V_per_m2": -1.1, "asymmetry": 0.79, "Vzz_axis": "at 30° to its shortest bond (to O)", "isotope": "11B", "quadrupole_coupling_size_MHz": 1.08, "highest_NQR_line_MHz": 0.595}, "O": {"Vzz_1e21_V_per_m2": 9.01, "asymmetry": 0.56, "isotope": "17O", "quadrupole_coupling_size_MHz": 5.58, "highest_NQR_line_MHz": 1.59}, "F1": {"Vzz_1e21_V_per_m2": 13.8, "asymmetry": 0.06}, "F2": {"Vzz_1e21_V_per_m2": -1.37, "asymmetry": 0.64}, "F3": {"Vzz_1e21_V_per_m2": 12.2, "asymmetry": 0.17}}}, "structure": {"cell": {"a": 4.451, "b": 14.606, "c": 4.268, "beta": 91.28}, "sites": [["Sr", "4e", 0.229, 0.0875, 0.2586], ["B", "4e", 0.267, 0.7069, 0.6694], ["O", "4e", 0.196, 0.7138, 0.3445], ["F", "4e", 0.1248, 0.6244, 0.7772], ["F", "4e", 0.2715, 0.5068, 0.2571], ["F", "4e", 0.4133, 0.1859, 0.7814]], "relaxed_in": "r²SCAN", "starting_structure": "a guess, made by putting other elements into another crystal's structure, and relaxing or resizing it with learned potentials"}, "ground_state": {"method": "r²SCAN", "program": "dft", "energy_above_hull_meV_per_atom": 4, "magnetic_order": "none"}, "notes_on_the_results": {"notes": ["By Löwdin's projections, B's p orbital along the axis of Vzz holds 0.61 electrons, and the two across it 0.53 each on average. These counts move charge from anions to cations, so they compare only between sites with like neighbours, and to about 0.03 electron. In our tests an imbalance of under 0.2 electron followed the gradient poorly."]}, "run_times": {"this_property": ["r²SCAN single point with electric field gradients (24 atoms, 140 k-points): 9 s on 16 vCPUs (AMD EPYC).", "r²SCAN single point (24 atoms, 140 k-points): 14 s on 16 vCPUs (AMD EPYC).", "Together these used 6.1 vCPU-minutes."]}}